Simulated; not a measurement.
{"formula": "Pd2Ag", "space_group": "I4/mmm", "property": "plasma frequency and Fermi velocity", "method": {"name": "r²SCAN", "program": "The DFT code and BoltzTraP2 26.3.1", "known_error": "In our tests on 28 metals, its plasma frequencies missed the measured ones by 13% in the median and were mostly too high, most of all in the magnets Fe and FeSn, at 1.7 and 2.6 times the measured."}, "notes": ["BoltzTraP2 interpolated the bands from 918 irreducible k-points. The sums over the Fermi surface are at 300 K, without spin–orbit coupling. The plasma frequency is Drude's, unscreened. All electrons are taken to have one mean free path λ, which isn't calculated. Correlations that make electrons heavier are left out."], "values": {"plasma_frequency_eV": 5.78, "rms_fermi_velocity_1e5_m_per_s": 5.43, "resistivity_times_mean_free_path_1e-16_ohm_m2": 9.23, "lowest_plasma_frequency_eV": 5.1, "highest_plasma_frequency_eV": 6.09, "resistivity_times_mean_free_path_along_best_axis_1e-16_ohm_m2": 7.96, "resistivity_times_mean_free_path_along_worst_axis_1e-16_ohm_m2": 13.6}, "structure": {"cell": {"a": 2.775, "c": 12.18}, "sites": [["Pd", "4e", 0, 0, 0.3306], ["Ag", "2a", 0, 0, 0]], "relaxed_in": "r²SCAN", "starting_structure": "a calculated one from the Alexandria database"}, "ground_state": {"method": "r²SCAN", "program": "dft", "energy_above_hull_meV_per_atom": 12, "magnetic_order": "none"}, "notes_on_the_results": {"notes": ["The plasma frequency is 6.09 eV in the ab plane and 5.10 along c, with a root mean square of 5.78. On their own k-mesh, these sums have 0.68 states per eV and atom at the Fermi level.", "The resistivity times λ is 7.96 × 10⁻¹⁶ Ω m² in the ab plane and 13.6 along c, with a harmonic mean of 9.23."]}, "run_times": {"this_property": ["r²SCAN single point with band energies, 5 runs (3 atoms, 1,125 k-points): from 7 s (bands at 157 k-points) to 14 s (bands at 918 k-points) on 4 vCPUs (AMD EPYC), summing to 49 s.", "BoltzTraP2, band interpolation and Boltzmann transport, 3 runs (3 atoms, 7 bands): from 17 s (157 irreducible k-points) to 31 s (918 irreducible k-points) on 4 vCPUs, summing to 66 s.", "Together these used 7.7 vCPU-minutes."]}}